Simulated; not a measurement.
{"formula": "ScMg2Au6", "space_group": "C2/c", "property": "Mössbauer parameters", "of": {"nucleus": "197Au"}, "method": {"name": "r²SCAN", "program": "dft", "known_error": "Those of linear gold(I) were 11 to 38% too small, and those of square-planar gold(III) up to 1.9 mm/s off, most of all where the measured one is near zero."}, "notes": ["Spin–orbit coupling is left out, which can move the gradients at and beside Au. In our tests it moved some heavy elements' by next to nothing, and Bi's in Bi₂Se₃ by over half.", "Where the asymmetry is near 1, the signs and Vzz's axis say little.", "The line was fitted to shifts from −1.47 to +2.45 mm/s, so one outside that range may be further off."], "structure": {"cell": {"a": 13.32, "b": 9.842, "c": 4.987, "beta": 99.87}, "sites": [["Sc", "4e", 0, 0.1302, 0.25], ["Mg", "8f", 0.169, 0.3744, 0.0843], ["Au", "8f", 0.0583, 0.3789, 0.5276], ["Au", "8f", 0.1098, 0.122, 0.8053], ["Au", "8f", 0.2225, 0.1285, 0.3542]], "relaxed_in": "r²SCAN", "starting_structure": "a calculated one from the Alexandria database"}, "values": {"sites": {"Au1": {"isomer_shift_mm_per_s": null, "quadrupole_splitting_mm_per_s": 1.82, "Vzz_1e21_V_per_m2": 15.1, "asymmetry": 0.94, "Vzz_axis": "at 16° to its shortest bond (to Mg)"}, "Au2": {"isomer_shift_mm_per_s": null, "quadrupole_splitting_mm_per_s": -1.24, "Vzz_1e21_V_per_m2": -11.2, "asymmetry": 0.55, "Vzz_axis": "at 82° to its shortest bond (to Sc)"}, "Au3": {"isomer_shift_mm_per_s": null, "quadrupole_splitting_mm_per_s": -1.24, "Vzz_1e21_V_per_m2": -10.8, "asymmetry": 0.73, "Vzz_axis": "at 88° to its shortest bond (to Mg)"}}}, "ground_state": {"method": "r²SCAN", "program": "dft", "energy_above_hull_meV_per_atom": 59, "magnetic_order": "none"}, "notes_on_the_results": {"notes": ["The parameters are for atoms at rest. Velocities are for the γ ray of 77.3 keV. The splitting has the sign of eQVzz, for the ground level's tabulated quadrupole moment Q of +547 mb (Stone, IAEA, INDC(NDS)-0833, 2021). A site's number counts its element's sites in the structure's order.", "At Au1 the isomer shift comes out as +2.90 mm/s.", "At Au2 the isomer shift comes out as +3.31 mm/s.", "At Au3 the isomer shift comes out as +2.61 mm/s.", "By Löwdin's projections in the DFT code, Au1's d orbitals hold 9.77 electrons, and dxy + dx²−y² − (dxz + dyz)/2 − dz² is +0.03, with z along the axis of Vzz; Au2's d orbitals hold 9.70 electrons, and dxy + dx²−y² − (dxz + dyz)/2 − dz² is 0.00, with z along the axis of Vzz; Au3's d orbitals hold 9.77 electrons, and dxy + dx²−y² − (dxz + dyz)/2 − dz² is +0.02, with z along the axis of Vzz. These counts move charge from anions to cations, so they compare only between sites with like neighbours, and to about 0.03 electron. A positive imbalance makes Vzz more positive, but uneven p orbitals, which aren't counted, often outweigh it.", "The isomer shift is against a source in Pt, from the density at the nucleus by a straight line that is fitted to the measured shifts of 12 sites. It misses those by nearly a fifth of their range, so the shift isn't given as a value."]}, "run_times": {"this_property": ["r²SCAN single point with electric field gradients (18 atoms, 640 k-points): 38 s on 16 vCPUs (Intel Xeon).", "r²SCAN single point with electric field gradients on a coarser k-mesh as a check (18 atoms, 288 k-points): 77 s on 4 vCPUs (Intel Xeon).", "r²SCAN single point (18 atoms, 288 k-points): 30 s on 16 vCPUs (AMD EPYC).", "Together these used 23 vCPU-minutes."]}}